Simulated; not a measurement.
{"formula": "Li7Ge2", "space_group": "Cmmm", "property": "Seebeck coefficient against doping and temperature", "of": {"carriers": "electrons"}, "method": {"name": "Boltzmann equation at a constant relaxation time, on r²SCAN's bands with spin–orbit coupling", "program": "The DFT code and BoltzTraP2 26.3.1", "known_error": "In our tests on six undoped semimetals at 300 K, it had the wrong sign in four, and missed the measured coefficients by 9 to 177 μV/K. In later tests with the DFT code on ScAs and WSi₂, whose bands overlap by over 1 eV, it had the right signs, and missed their small coefficients by up to 7 μV/K. Our only test on a doped crystal whose bands overlap by over 0.1 eV in r²SCAN was Cu₃SbSe₄, which is really a semiconductor, and there it missed measured coefficients by up to 340 μV/K."}, "notes": ["Each mass is that of one parabolic band with as many electrons and the same conductivity or Seebeck coefficient. Those are of the electrons alone, and count the undoped crystal's own among them.", "The values without an axis are for grains of all orientations side by side.", "While one sign of carrier conducts, the coefficient depends on how the relaxation time changes with energy, and not on its length. The second set of values has scattering in proportion to the density of states, which in doped crystals missed measurements by more, nearly always falling short, and sometimes had the wrong sign. Among undoped semimetals it had the measured sign in CoSi, NbP, NbAs, TaAs and ScAs, but on r²SCAN's bands not in Fe₂VAl.", "Doping only moves the Fermi level in the static crystal's bands, which is crude at 10²¹ per cm³. Phonon drag and polarons are left out, and whether the crystal can be so doped or so heated isn't calculated.", "The remaining notes are on the crystal's structure and ground state.", "A real form can lie above another if it is made at high pressure or temperature. DFT can also misrank two forms, as r²SCAN puts rutile above anatase, and hcp Co above bcc."], "caution": "Some of these results are doubtful; see the notes after them.", "structure": {"cell": {"a": 9.16, "b": 13.179, "c": 4.477}, "sites": [["Li", "2a", 0, 0, 0], ["Li", "2c", 0.5, 0, 0.5], ["Li", "4g", 0.3399, 0, 0], ["Li", "4j", 0, 0.1722, 0.5], ["Li", "8p", 0.1831, 0.161, 0], ["Li", "8q", 0.1574, 0.3423, 0.5], ["Ge", "4h", 0.154, 0, 0.5], ["Ge", "4i", 0, 0.3204, 0]], "relaxed_in": "r²SCAN", "starting_structure": "a calculated one from the Materials Project"}, "values": {"net_doping_per_cm3": [1e+18, 1e+19, 1e+20, 1e+21], "seebeck_coefficient_microvolt_per_K": {"300 K": [-5, -5, -5, -4], "600 K": [-9, -9, -9, -6], "900 K": [-11, -11, -10, -6]}, "seebeck_coefficient_with_scattering_by_density_of_states_microvolt_per_K": {"300 K": [3, 3, 5, 6], "600 K": [2, 2, 4, 5], "900 K": [-1, -1, 0, 1]}, "seebeck_coefficient_by_axis_microvolt_per_K": {"a": {"300 K": [-15, -15, -15, -15], "600 K": [-30, -30, -29, -22], "900 K": [-38, -38, -37, -27]}, "b": {"300 K": [-8, -8, -9, -17], "600 K": [-16, -16, -18, -27], "900 K": [-18, -18, -20, -32]}, "c": {"300 K": [-1, -1, -1, 3], "600 K": [-2, -2, -1, 4], "900 K": [-1, -1, 0, 6]}}, "conductivity_over_relaxation_time_1e18_per_ohm_m_s": {"300 K": [130, 130, 130, 140], "600 K": [120, 120, 130, 130], "900 K": [120, 120, 130, 130]}, "conductivity_over_relaxation_time_by_axis_1e18_per_ohm_m_s": {"a": {"300 K": [84, 85, 87, 110], "600 K": [85, 85, 87, 110], "900 K": [85, 85, 87, 110]}, "b": {"300 K": [29, 30, 30, 37], "600 K": [30, 30, 31, 37], "900 K": [32, 32, 32, 38]}, "c": {"300 K": [260, 260, 260, 260], "600 K": [260, 260, 260, 260], "900 K": [260, 260, 260, 250]}}, "undoped_seebeck_coefficient_microvolt_per_K": {"300 K": -5, "600 K": -9, "900 K": -11}, "undoped_seebeck_coefficient_with_scattering_by_density_of_states_microvolt_per_K": {"300 K": 3, "600 K": 2, "900 K": -1}, "undoped_seebeck_coefficient_by_axis_microvolt_per_K": {"a": {"300 K": -15, "600 K": -30, "900 K": -38}, "b": {"300 K": -8, "600 K": -16, "900 K": -17}, "c": {"300 K": -1, "600 K": -2, "900 K": -1}}, "undoped_conductivity_over_relaxation_time_1e18_per_ohm_m_s": {"300 K": 130, "600 K": 120, "900 K": 120}, "undoped_conductivity_over_relaxation_time_by_axis_1e18_per_ohm_m_s": {"a": {"300 K": 84, "600 K": 85, "900 K": 85}, "b": {"300 K": 29, "600 K": 30, "900 K": 32}, "c": {"300 K": 260, "600 K": 260, "900 K": 260}}, "undoped_carriers_of_each_sign_per_cm3": {"300 K": 1.5e+21, "600 K": 1.5e+21, "900 K": 1.5e+21}, "fermi_level_above_the_conduction_band_bottom_eV": {"300 K": [0.64, 0.64, 0.65, 0.76], "600 K": [0.63, 0.64, 0.65, 0.76], "900 K": [0.63, 0.63, 0.64, 0.76]}, "conductivity_mass_in_electron_masses": {"300 K": [0.83, 0.83, 0.84, 0.95], "600 K": [0.83, 0.83, 0.85, 0.96], "900 K": [0.85, 0.85, 0.86, 0.99]}, "seebeck_mass_in_electron_masses": {"300 K": [0.61, 0.61, 0.62, 0.78], "600 K": [0.64, 0.64, 0.65, 0.66], "900 K": [0.63, 0.63, 0.63, 0.6]}, "highest_power_factor_over_relaxation_time_1e10_W_per_m_K2_s": {"300 K": 0.29, "600 K": 1.1, "900 K": 1.4}, "doping_at_that_power_factor_per_cm3": {"300 K": 1e+17, "600 K": 1e+17, "900 K": 1e+17}, "seebeck_coefficient_at_that_power_factor_microvolt_per_K": {"300 K": -5, "600 K": -9, "900 K": -11}, "overlap_of_these_bands_eV": 1.47}, "ground_state": {"method": "r²SCAN", "program": "dft", "energy_above_hull_meV_per_atom": 19, "magnetic_order": "none"}, "notes_on_the_results": {"notes": ["The undoped crystal's own electrons and holes change the coefficient by 10 μV/K or more up to 10²¹ per cm³ at 300 K, up to 10²¹ at 600 K and up to 10²¹ at 900 K, and the second set's often at heavier doping and lower temperature too. Those values hang on the overlap, and on giving electrons and holes the same relaxation time. r²SCAN can close a real gap. HSE06 gives these bands no gap.", "The bands have an overlap of 1.47 eV, against an overlap of 1.44 eV without spin–orbit coupling. A narrow gap or an overlap can change much with the method, and these results with it.", "Within 0.3 eV of their bottom, the conduction bands have minima at a point near k = (0.42, 0, 0.5) (2 valleys). Here k is in the reciprocal axes of the conventional cell. Valleys with a barrier of under 15 meV between them count as one.", "BoltzTraP2 interpolated the bands from 720 k-points that symmetry leaves distinct, and misses further points in and around the overlap by about 2 meV.", "If the real crystal has a gap, even HSE06 may leave it too narrow or closed, since the structure was relaxed without one, which can move the bonds that set it.", "The undoped values hang on the overlap, and the coefficient above all on the assumption that electrons and holes have the same relaxation time. At 300 and 600 K the two sets disagree even in its sign, so the bands alone don't settle it.", "The highest power factor is sought among the dopings of 10¹⁷ to 10²¹ per cm³ that give the coefficient the carriers' own sign, and leave the Fermi level within 0.5 eV of the overlap. At 300, 600 and 900 K it is still rising at one of those limits. At 300, 600 and 900 K its coefficient is under 100 μV/K in size, so the carriers' own conduction of heat would leave a poor thermoelectric.", "The remaining notes are on the crystal's structure and ground state.", "Another structure of this formula, one built by analogy with a form of Li₇Pb₂, in space group P-3m1, lies 9 meV per atom below the crystal."]}, "run_times": {"this_property": ["r²SCAN+SOC single point with band energies, 4 runs (18 atoms, 225 k-points): from 19 s (bands at 33 k-points) to 55 s (bands at 201 k-points) on 16 vCPUs (AMD EPYC), summing to 2.8 min.", "BoltzTraP2, band interpolation and Boltzmann transport (18 atoms, 11 bands, 720 irreducible k-points): 18 s on 4 vCPUs (Intel Xeon).", "BoltzTraP2, band interpolation and search for valleys (18 atoms, 11 bands, 720 irreducible k-points): 11 s on 4 vCPUs (Intel Xeon).", "Together these used 46 vCPU-minutes."]}}